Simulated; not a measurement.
{"formula": "Ti3Al", "space_group": "Pmmn", "property": "relaxed structure and formation energy", "method": {"name": "r²SCAN", "program": "our DFT code", "known_error": "On alloys and other crystals with few anions or none in our tests, it missed measured formation enthalpies by 0.05 eV per atom and volumes by 1.5% on average. Its competing phases and elements may have used one too. Put on one zero, their energies agreed within 0.13 meV per atom in nine of ten, but about one magnetic run in fifty ended in another state."}, "notes": ["A learned potential took the relaxation's first steps, and DFT finished it. No distortion of lower symmetry was looked for, except any that an order of spins or orbitals brings, so the crystal may be unstable against one.", "The hull is built from a list of measured and predicted phases of these elements, in the same method. Most of those were relaxed by a learned potential and then loosely by DFT, which in a few left the potential's cell as it was.", "In our tests the cohesive energies of 22 transition metals missed by 0.4 eV per atom on average, and a compound carries its elements' errors in proportion.", "The states at the Fermi level are averaged over about 0.1 eV.", "A label such as Ti1 counts that element's sites, in the structure's order.", "The formation energy is relative to ω-Ti (lower in r²SCAN than its usual form) and fcc Al."], "caution": "Some of these results are doubtful; see the notes after them.", "structure": {"origin_choice": 2, "cell": {"a": 4.642, "b": 5.589, "c": 5.149}, "sites": [["Ti", "2a", 0.25, 0.25, 0.1387], ["Ti", "4e", 0.25, 0.0024, 0.6524], ["Al", "2b", 0.25, 0.75, 0.1644]], "relaxed_in": "r²SCAN", "before_relaxation": {"source": "a calculated one from the Open Quantum Materials Database", "space_group": "Pmmn", "origin_choice": 2, "cell": {"a": 4.656, "b": 5.608, "c": 5.082}, "sites": [["Ti", "2a", 0.25, 0.25, 0.1434], ["Ti", "4e", 0.25, 0.0012, 0.6594], ["Al", "2b", 0.25, 0.75, 0.1674]]}}, "values": {"formation_energy_eV_per_atom": -0.283, "energy_above_hull_meV_per_atom": 13, "cohesive_energy_eV_per_atom": 4.69, "band_gap_eV": 0.0, "states_at_fermi_level_per_eV_per_atom": 0.77, "unenhanced_sommerfeld_coefficient_mJ_per_K2_per_mol_of_atoms": 1.81, "density_g_per_cm3": 4.24, "volume_Å3_per_atom": 16.7, "magnetic_order": "antiferromagnetic", "kind_of_order_is_decided_in_this_method": true, "net_moment_μB_per_formula_unit": 0.0, "dimensions_of_bonding": 3, "is_polar": false, "nearest_neighbours_Å": {"Ti–Ti": 2.77, "Ti–Al": 2.8}, "neighbours": {"Ti1": "4 Al at 2.80 Å and 8 Ti (2 at 2.86, 4 at 2.92 and 2 at 2.98 Å) [anticuboctahedron]", "Ti2": "8 Ti at 2.77 to 2.98 Å and 4 Al (2 at 2.86, 1 at 2.88 and 1 at 2.99 Å) [anticuboctahedron]", "Al": "12 Ti at 2.80 to 2.99 Å [anticuboctahedron]"}, "lowest_mixture_of_other_formulas": [{"formula": "Ti2Al", "space_group": "P6_3/mmc", "share_of_atoms": 0.75, "formation_energy_eV_per_atom": -0.34, "structure_is_by_analogy": true}, {"formula": "Ti", "share_of_atoms": 0.25}], "energy_above_that_mixture_meV_per_atom": -28}, "measured": ["Measured on Ti3Al (P63/mmc): band gap 0 eV (metallic, no gap).", "Measured on Ti3Al (α2, DO19, P63/mmc): density 4.3 g/cm³.", "Measured on Ti3Al (P63/mmc): density 4.216 g/cm³ (X-ray density).", "Measured on Ti3Al (DO19, P63/mmc): density 4.23 g/cm³.", "Measured on Ti3Al (P63/mmc): formation enthalpy -100.4 kJ/mol, or -0.2602 eV/atom (300 K).", "Measured on Ti3Al (P63/mmc): formation enthalpy -100 kJ/mol, or -0.26 eV/atom.", "Measured on Ti3Al (P63/mmc): formation enthalpy -100 kJ/mol.", "Measured on Ti3Al (P63/mmc): volume 16.72 Å³/atom (300 K, diffraction)."], "repeats": [{"of": "relaxation and ground state", "report": ["VASP relaxed Ti₃Al again in r²SCAN, from our DFT code's structure but with its own starting spins, with VASP's own PAW files and energies of the elements. Our DFT code's values are in brackets.", "It has space group Pmmn, with a = 4.641 Å (4.642 Å), b = 5.591 Å (5.589 Å), c = 5.152 Å (5.149 Å), and no atom shifted by more than 0.001 Å within the cell.", "Formation energy: −0.283 eV per atom (−0.283).", "Volume: 16.71 Å³ per atom (16.70).", "Gap: 0.00 eV (0.00).", "Net moment: 0.00 μB per formula unit (0.00).", "Largest site moment: 0.41 μB (0.38).", "Magnetism: antiferromagnetic, with no net moment. Spins are parallel out to 2.77 Å, and opposed in all of the Ti2–Ti2 pairs at 2.80 Å and in none at 2.82 Å. The spins form alternating (120) layers, 1.2 Å apart. The moments within atomic spheres, whose radii are about 0.4 of each atom's shortest bond and so grow with it, are Ti1 ±0.21, Ti2 ±0.41 μB. DFT often gives a metal weak moments that the real one lacks, so these may not be real.", "This is the lowest state found from 27 collinear starts. On the structure relaxed from parallel spins, rougher runs with fewer k-points give the states these energies in meV per Ti, by the share of pairs that are opposed: none of Ti2–Ti2 at 2.76 Å, none at 2.81 Å, none at 2.82 Å, all of Ti1–Ti2 at 2.85 Å, all at 2.92 Å and none of Ti1–Ti1 at 3.90 Å, 0; none of Ti2–Ti2 at 2.76 Å, none at 2.82 Å and all of Ti1–Ti2 at 2.85 Å (0.3 μB on only half of the Ti), +0.5; this order (none of Ti2–Ti2 at 2.76 Å, all at 2.81 Å, none at 2.82 Å, all of Ti1–Ti2 at 2.85 Å, none at 2.92 Å and all of Ti1–Ti1 at 3.90 Å), +0.6. With each relaxed and with the full k-points, this state lies 0.5 meV per Ti below the state that parallel spins led to. The order that is lowest in the list ends 0.5 meV per Ti above this one. Some spins of a parallel start turned over by themselves, so there is no relaxed parallel state to compare with. The list leaves out further states, from +0.7 up."], "run_times": {"this_calculation": ["The learned potential PET-OMat, finite-difference Hessian to precondition DFT's relaxation, 5 runs (8 atoms): 7 to 9 s each on 4 vCPUs (Intel Xeon), summing to 40 s."]}}], "notes_on_the_results": {"notes": ["The crystal lies 13 meV per atom above another structure of this formula, one from the Materials Project in space group P6_3/mmc. That structure has a formation energy of −0.296 eV per atom and 16.6 Å³ per atom, and is listed with 8 atoms in its primitive cell. On its own mesh of k-points, that structure's gap is zero in r²SCAN. The Materials Project or the COD lists a sample in that space group.", "DFT often gives a metal weak moments that the real one lacks, so this one's may not be real."]}, "run_times": {"relaxation_and_ground_state": ["The learned potential PET-MAD, first guess at the structure, which DFT may not use (8 atoms): 10 s on 4 vCPUs (Intel Xeon).", "Our DFT code, r²SCAN single point, 12 runs (8 atoms): from 9 s (336 k-points, light settings) to 45 s (336 k-points, spin-polarised, light settings) on 4 vCPUs (AMD EPYC), summing to 4.3 min.", "Our DFT code, r²SCAN single point, 17 runs (spin-polarised): from 8 s (16 atoms, 168 k-points, light settings) to 24 s (8 atoms, 672 k-points) on 16 vCPUs (AMD EPYC), summing to 3.7 min.", "Our DFT code, r²SCAN relaxation, 3 runs (8 atoms): from 10 s (300 k-points, spin-polarised, 6 steps) to 36 s (672 k-points, spin-polarised, 5 steps) on 16 vCPUs (AMD EPYC), summing to 56 s.", "Our DFT code, r²SCAN single point, 4 runs (8 atoms, 336 k-points, spin-polarised, light settings): 31 s to 2.4 min each on 16 vCPUs (AMD EPYC), summing to 6.1 min.", "Our DFT code, r²SCAN single point with band energies (8 atoms, 672 k-points, bands at 270 k-points, spin-polarised): 36 s on 16 vCPUs (AMD EPYC).", "Together these used 3.3 vCPU-hours."]}}